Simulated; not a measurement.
{"step": "C2H5* → CH3CH* + H*", "face": "IrSi(011)", "about": "Part of a network of reactions for the thermal atomic layer deposition of IrSi on itself. The slab was cut from the crystal at rev-vdW-DF2's lattice (a = 5.556, b = 3.295, c = 6.265 Å), and is 7.4 Å thick, with its lowest 50% of atoms held and Si outermost. In rev-vdW-DF2 it had the lowest surface energy, by only 1 to 3%, of 38 endings of 9 low-index faces that aren't polar, each in its smallest cell, at chemical potentials midway between those of the film's equilibria with its two neighbouring solids. In rev-vdW-DF2's tests of this slab with Cl, CO and an adatom, a finer k-mesh than the energies' moved an energy of adsorption by up to 0.03 eV (1.6%), and more held layers by 0.07 eV (4.1%), where the percentages are of those energies' mean size.", "method": "Plane-wave PAW DFT in our DFT code. rev-vdW-DF2 made the structures and vibrations, from starts that learned potentials proposed, and r²SCAN+rVV10, optB88-vdW and RPBE are single points on those structures. optB88-vdW is close kin to rev-vdW-DF2, so their agreement shows little, and RPBE has no dispersion, so it binds large fragments too weakly. A star marks what is adsorbed. Each fragment is alone in its cell on a clean face, where a film that grows is crowded and rough. Energies are electronic, with no zero-point energy unless they say so. The slab is Ir48Si48, with its lowest 48 atoms held, in a cell of 1.57 nm² by 25 Å, with a dipole correction. Its k-mesh is 2×2 shifted for structures and 2×2 shifted for energies, which are extrapolated from a Gaussian smearing of 0.2 eV. Each energy had a search for lower electronic states. rev-vdW-DF2's also tested for a magnet, and the other methods have spin only where it found one. Wavenumbers are with the slab held still, so by the reduced mass the stretch of a bond to one of its atoms is too low, by up to about half where that atom is much the lighter. Reactants and products are each at their lowest found, and apart, from runs that aren't among those timed here. Atoms count as bonded within 1.22 times the sum of their covalent radii plus 0.1 Å, and hollows of different stacking aren't told apart.", "search": "The learned potential PET-MAD began 18 scans and 40 guesses with the bonds half made, and refined the lowest, which it also tried at 24 other places. Another learned potential climbed from 32 copies of the lowest tops. DFT tried 3 of the lowest paths, and a lower one may exist. Moves between sites and conformers are taken to be faster than the step. One calculator jumped between all these structures, which is the likely cause of any warning on its trajectory's energy.", "known_errors": ["Against 15 barriers of small molecules on Ru, Rh, Ir and NiAl, derived from measurements (three are those of functionals that match molecular beams, one of them RPBE), the mean absolute error was 0.41 eV (46% of the mean size) in rev-vdW-DF2, 0.50 (55%) in r²SCAN+rVV10, 0.35 (39%) in optB88-vdW and 0.16 (18%) in RPBE. On average rev-vdW-DF2 put the 7 from the gas 0.56 eV (77%) too low, the 5 splittings on the surface 0.29 eV (31%) too low and the 3 recombinations 0.28 eV (22%) too high. In rev-vdW-DF2, 29 differences between them of over 0.2 eV (0.87 on average) were 58% off, and 86% had the right sign. So rev-vdW-DF2 missed our pass mark (0.2 eV and 25%, with differences under 50% off and 85% right in sign). RPBE met it. Trends between faces are barely tested. No measured case had a halogen, a precursor or a large ligand, or was on Mo or a silicide.", "A random 162 steps were searched again on PET-MAD alone, about three times as hard and from another seed. In rev-vdW-DF2 its top was over 0.1 eV lower (about 14% of a typical barrier) in 24, and that much higher in 11. Only 10 of the lower ones were converged saddles that lead to the products, and those were at most 0.5 eV lower.", "As a test of the program alone, VASP made r²SCAN+rVV10 single points on the same structures for 1099 steps of smaller fragments without spin. Its barriers differed from our DFT code's by a mean 0.004 eV (0.6% of their mean size), and by at most 0.03."], "outcome": "The top is a saddle that was converged on DFT's forces, with a negative curvature along its mode. DFT relaxations from its two sides gave the structures before and after it. Those could stop at 0.05 eV/Å, so either may be a shelf and no true minimum.", "top_above_the_reactants_eV": {"rev-vdW-DF2": 1.03, "r²SCAN+rVV10": 1.02, "optB88-vdW": 1.1, "RPBE": 1.22, "range": "0.20 eV, 18% of their mean size (0.08 eV without RPBE)"}, "reaction_energy_eV": {"rev-vdW-DF2": 0.5, "r²SCAN+rVV10": 0.34, "optB88-vdW": 0.68, "RPBE": 0.74, "range": "0.40 eV, 71% of their mean size (0.34 eV without RPBE)", "signs": "agree"}, "rates": {"about": "By transition-state theory, at kT/h over the highest in free energy of the top and the two sides, with no tunnelling, diffusion or count of equivalent paths. Where two fragments meet, a constant is per site, and is to be multiplied by both coverages. The adsorbate's atoms vibrate harmonically on a rigid slab, with imaginary modes and those under 50 cm⁻¹ raised to that, which understates the entropy of what is loosely bound.", "°C": [200, 300, 400], "forward": {"rev-vdW-DF2_zero_point_change_to_the_top_eV": -0.13, "rev-vdW-DF2_prefactor_over_the_top_at_300_°C_per_s": "1.7e+12", "log10_rate_constant_per_s": {"rev-vdW-DF2": [2.6, 4.3, 5.5], "r²SCAN+rVV10": [2.7, 4.4, 5.6], "optB88-vdW": [1.8, 3.7, 5.0], "RPBE": [0.6, 2.6, 4.1], "range": [2.1, 1.8, 1.5], "range_without_RPBE": [0.9, 0.7, 0.6]}}, "backward": {"rev-vdW-DF2_zero_point_change_to_the_top_eV": -0.02, "rev-vdW-DF2_prefactor_over_the_top_at_300_°C_per_s": "9.7e+12", "log10_rate_constant_per_s": {"rev-vdW-DF2": [7.6, 8.5, 9.2], "r²SCAN+rVV10": [6.0, 7.3, 8.1], "optB88-vdW": [8.7, 9.5, 10.0], "RPBE": [8.1, 9.0, 9.6], "range": [2.7, 2.2, 1.9], "range_without_RPBE": [2.7, 2.2, 1.9]}}}, "in_rev-vdW-DF2": {"apart": {"C2H5*": "C to 1 Si", "CH3CH*": "C to 1 Ir and 1 Si", "H*": "H to 1 Ir"}, "along_the_path": {"before": {"eV_against_the_top_on_the_structures_mesh": -1.0, "parting_C1–H3_Å": 1.1, "bonded": "C to 1 Si"}, "top": {"eV_against_the_top_on_the_structures_mesh": 0.0, "parting_C1–H3_Å": 1.67, "bonded": "C to 1 Ir and 1 Si; H to 1 Ir"}, "after": {"eV_against_the_top_on_the_structures_mesh": -0.18, "parting_C1–H3_Å": 2.35, "bonded": "C to 1 Ir and 1 Si; H to 1 Ir"}}, "at_the_top": {"bonds_to_the_slab_Å": {"C1–Si(s)": [1.85], "C1–Ir(s)": [2.41], "H3–Ir(s)": [1.62]}, "own_bonds_Å": {"C1–H2": 1.1, "C1–C4": 1.51, "C4–H5": 1.1, "C4–H6": 1.1, "C4–H7": 1.1}, "bader_charge_e": -0.62, "bader_charges_e": {"C1": -0.74, "H2": 0.04, "H3": 0.01, "C4": 0.03, "H5": 0.02, "H6": 0.0, "H7": 0.02}, "work_function_eV": {"clean": 4.95, "with_it": 4.67}, "d_band_centre_of_the_bonded_atoms_when_clean_eV": -2.08, "largest_move_of_a_slab_atom_Å": 0.26, "wavenumbers_cm-1": "644i 121 145 206 274 330 481 572 925 949 1009 1068 1231 1351 1418 1429 2047 2914 2975 2991 3016", "structure_Å": "C1 0.00 0.00 1.53; H2 -0.25 0.88 2.13; H3 1.37 0.78 0.96; C4 0.74 -1.08 2.30; H5 0.08 -1.43 3.11; H6 1.67 -0.71 2.75; H7 0.97 -1.94 1.66; Ir(s) 0.83 0.83 -0.57; Si(s) -1.22 -0.37 0.19"}}, "run_times": ["a search for a fragment's poses with the learned potential PET-MAD (103 atoms): 224 s on 16 vCPUs (AMD EPYC).", "a search for a step's saddles with the learned potential PET-MAD (103 atoms): 1,418 s on 16 vCPUs (AMD EPYC).", "rev-vdW-DF2 search for a saddle and its ends in our DFT code, with the learned potential PET-MAD choosing the steps (103 atoms): 2,977 s on 16 vCPUs (Intel Xeon).", "rev-vdW-DF2 relaxation of a slab in our DFT code (96 atoms): 55 s on 16 vCPUs (AMD EPYC).", "rev-vdW-DF2 single point on a slab in our DFT code, with a search for lower electronic states, 3 runs (96 to 103 atoms): 29 to 478 s each on 16 vCPUs (AMD EPYC, Intel Xeon).", "r²SCAN+rVV10 single point on a slab in our DFT code, with a search for lower electronic states, 2 runs (96 to 103 atoms): 116 to 274 s each on 16 vCPUs (AMD EPYC).", "optB88-vdW single point on a slab in our DFT code, with a search for lower electronic states, 2 runs (96 to 103 atoms): 31 to 39 s each on 16 vCPUs (AMD EPYC).", "RPBE single point on a slab in our DFT code, with a search for lower electronic states, 2 runs (96 to 103 atoms): 21 to 36 s each on 16 vCPUs (AMD EPYC).", "searches for saddles and their ends with a learned potential, and not DFT (103 atoms): 15 s on one shared H100.", "rev-vdW-DF2 force constants of an adsorbate by finite differences in our DFT code, 2 runs (103 atoms): 513 to 818 s each on 16 vCPUs (AMD EPYC, Intel Xeon)."]}